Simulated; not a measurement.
{"formula": "B4C", "space_group": "R-3m", "property": "an insulator's quasiparticle gap, as photoemission measures it", "method": {"name": "G₀W₀, starting from the crystal as relaxed in r²SCAN", "program": "dft", "settings": {"start": "HSE06"}, "as_run": ["G₀W₀ from HSE06, by the DFT code, on the structure that r²SCAN relaxed in the DFT code, with the screening's full dependence on frequency and without spin–orbit coupling or phonons."], "by_quantity": ["band gap, least direct gap: G₀W₀ from HSE06"], "in_general": "One step of many-body perturbation theory corrects a starting functional's band edges for screened exchange and correlation. Excitons, phonons and spin–orbit coupling, which usually lower absorption edges, are left out. Started from r²SCAN it averaged 0.1 eV above 24 simple solids' measured gaps, and started from HSE06 0.3, scattering by 0.2. From r²SCAN, shallow filled d levels left gaps too narrow, by 1.4 eV in CuCl and 0.5 in ZnO, probably partly because our basis is incomplete. The DFT code calculates the quasiparticle levels. Our own scripts extrapolate them in plane waves and k-points, interpolate the corrections onto the crystal's denser bands, and for heavy atoms may estimate spin–orbit coupling from its effect in r²SCAN.", "caveats": ["This is the ideal B₁₂(CCC) structure that was first published. Real boron carbide has mostly B₁₁C icosahedra and C–B–C chains, and a model of that is calculated apart."]}, "notes": ["G₀W₀ from HSE06, by the DFT code, on the structure that r²SCAN relaxed in the DFT code, with the screening's full dependence on frequency and without spin–orbit coupling or phonons."], "caution": "Some of these results are doubtful; see the notes after them.", "values": {"band_gap_by_G₀W₀_from_HSE06_in_eV": 2.86, "least_direct_gap_by_G₀W₀_from_HSE06_in_eV": 2.88, "excess_of_the_least_direct_gap_over_the_band_gap_by_G₀W₀_from_HSE06_in_eV": 0.02}, "structure": {"cell": {"a": 5.632, "c": 12.076}, "sites": [["B", "18h", 0.1079, 0.8921, 0.3861], ["B", "18h", 0.166, 0.834, 0.1404], ["C", "3a", 0, 0, 0], ["C", "6c", 0, 0, 0.1098]], "relaxed_in": "r²SCAN", "starting_structure": "a calculated one from the Materials Project"}, "notes_on_the_results": {"notes": ["Band gap by G₀W₀: 2.86 eV, indirect, from a point near k = (0.33, 0, 0.29) to the zone-boundary point k = (0.5, 0, 0.5). At their nearest, the two edges' k-points lie 0.24 Å⁻¹ apart. The least direct gap is 2.88 eV, at the zone-boundary point k = (0.5, 0, 0.5). Other k-points, in another valley or along a flat band, lie so near an edge in energy that whether the gap is direct is too close to tell. Taken at face value, the valence band is 0.04 eV lower at a point near k = (0.12, 0, 0.12) than at a point near k = (0.33, 0, 0.29), and the conduction band is 0.04 eV higher at a point near k = (0.5, 0, 0) than at the zone-boundary point k = (0.5, 0, 0.5). Here k is in the reciprocal axes of the conventional cell.", "In HSE06, G₀W₀'s two edge states lie 2.53 eV apart. With bare exact exchange in place of HSE06's exchange and correlation they would lie 8.9 eV apart, so screening takes back 6.1 eV. The quasiparticles' weights Z are 0.81 at the top and 0.80 at the bottom.", "Convergence: 64 k-points, with the screening and the empty bands cut off at 100 eV, give an unconverged 2.90 eV. Extrapolating the mesh, from 27 and 64 points, changes that by −0.01 eV. Extrapolating the basis, by runs with harder PAW files and cutoffs of up to 400 eV on a coarser mesh, from r²SCAN, and by a remainder that is fitted to higher cutoffs in small cells, changes it by −0.03 eV. An edge lies between the mesh's points, where the correction is interpolated. The numerical error is about ±0.06 eV, mostly from the basis."], "on_the_method": {"caveats": ["An edge lies between the mesh's points, where the correction is interpolated. The numerical error is about ±0.06 eV, mostly from the basis."], "uncertainty_of_the_calculation": {"band gap": "0.06 eV"}}}, "run_times": {"this_calculation": ["G₀W₀@HSE06 quasiparticle energies with their ground state, 2 runs (15 atoms, 275 bands, 100 eV screening cutoff): 84 s (3×3×3 k-mesh) and 2.9 min (4×4×4 k-mesh) on 4 vCPUs (Intel Xeon).", "G₀W₀@r²SCAN quasiparticle energies with their ground state, 4 runs (15 atoms, 4 k-points): from 5 s (275 bands, 100 eV screening cutoff) to 3.5 min (2,033 bands, 400 eV screening cutoff) on 4 vCPUs (Intel Xeon), summing to 5.3 min.", "r²SCAN single point with band energies (15 atoms, 80 k-points, bands at 5 k-points): 4 s on 4 vCPUs (Intel Xeon).", "Together these used 39 vCPU-minutes."]}}